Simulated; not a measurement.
{"formula": "La3Ni7Ge4", "space_group": "C2/m", "property": "plasma frequency and Fermi velocity", "method": {"name": "r²SCAN", "program": "The DFT code and BoltzTraP2 26.3.1", "known_error": "In our tests on 28 metals, its plasma frequencies missed the measured ones by 13% in the median and were mostly too high, most of all in the magnets Fe and FeSn, at 1.7 and 2.6 times the measured."}, "notes": ["BoltzTraP2 interpolated the bands from 1829 irreducible k-points. The sums over the Fermi surface are at 300 K, without spin–orbit coupling. The plasma frequency is Drude's, unscreened. All electrons are taken to have one mean free path λ, which isn't calculated. Correlations that make electrons heavier are left out."], "caution": "The crystal's structure or ground state is in some doubt; see the notes after the results.", "values": {"plasma_frequency_eV": 2.72, "rms_fermi_velocity_1e5_m_per_s": 2.85, "resistivity_times_mean_free_path_1e-16_ohm_m2": 20.4, "lowest_plasma_frequency_eV": 2.09, "highest_plasma_frequency_eV": 3.43, "resistivity_times_mean_free_path_along_best_axis_1e-16_ohm_m2": 14.0, "resistivity_times_mean_free_path_along_worst_axis_1e-16_ohm_m2": 31.3}, "structure": {"cell": {"a": 14.661, "b": 4.026, "c": 9.322, "beta": 121.35}, "sites": [["La", "2a", 0, 0, 0], ["La", "4i", 0.3084, 0, 0.3359], ["Ni", "2c", 0, 0, 0.5], ["Ni", "4i", 0.1224, 0, 0.8358], ["Ni", "4i", 0.3577, 0, 0.7595], ["Ni", "4i", 0.5101, 0, 0.7149], ["Ge", "4i", 0.0985, 0, 0.3698], ["Ge", "4i", 0.3223, 0, 0.9915]], "relaxed_in": "r²SCAN", "starting_structure": "a calculated one from the Alexandria database"}, "ground_state": {"method": "r²SCAN", "program": "dft", "energy_above_hull_meV_per_atom": 88, "magnetic_order": "none"}, "notes_on_the_results": {"notes": ["The plasma frequency is 3.43 eV along b, 2.46 at 8° from the normal to the bc plane and 2.09 at 8° from c, with a root mean square of 2.72. On their own k-mesh, these sums have 0.58 states per eV and atom at the Fermi level.", "The resistivity times λ is 14.0 × 10⁻¹⁶ Ω m² along b, 23.0 at 9° from the normal to the bc plane and 31.3 at 9° from c, with a harmonic mean of 20.4.", "The remaining notes are on the crystal's structure and ground state.", "The crystal's relaxation moved far from the starting structure."]}, "run_times": {"this_property": ["r²SCAN single point with band energies, 9 runs (14 atoms, 200 k-points): from 13 s (bands at 104 k-points) to 1.7 min (bands at 320 k-points) on 16 vCPUs, summing to 5.8 min.", "BoltzTraP2, band interpolation and Boltzmann transport, 4 runs (14 atoms, 8 bands): from 3 s (104 irreducible k-points) to 15 s (1,829 irreducible k-points) on 4 vCPUs (Intel Xeon), summing to 28 s.", "Together these used 95 vCPU-minutes."]}}